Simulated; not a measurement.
{"formula": "Cr5As4", "space_group": "I4/m", "property": "Bader charges", "method": {"name": "r²SCAN, with Bader's analysis of the density", "program": "our DFT code", "known_error": "In our tests on over 100 crystals, our DFT code's and VASP's mean charges of an element differed by 0.01 e in the median, and by about 0.3 e at most, in perchlorates, where our DFT code's match a calculation with all the electrons."}, "notes": ["Sites are numbered by element in the order of the structure's list, and are given only where an element's atoms differ by 0.05 e or more.", "A Bader charge is not an oxidation state: in a salt it's usually smaller, and in an alloy it also counts how the atoms share the space.", "Our own script averages the atoms' charges, and gives any maximum of the density on a bond between two like atoms of a non-metal or metalloid to those atoms.", "Electrons between the atoms, as in an electride, count as an atom's unless the density has a maximum there.", "The remaining notes are on the crystal's structure and ground state.", "r²SCAN puts the magnetic metals Cr, Fe and Co too low in energy beside many of their compounds, so one that has been made can seem unstable, most of all where that element is among its competing phases.", "r²SCAN can give a metal moments that are too large, or that the real one lacks, and can choose the wrong order.", "r²SCAN's large moments on Cr made several metals' volumes over 5% too large in our tests."], "structure": {"cell": {"a": 9.278, "c": 3.515}, "sites": [["Cr", "2a", 0, 0, 0], ["Cr", "8h", 0.3069, 0.3851, 0], ["As", "8h", 0.063, 0.272, 0]], "relaxed_in": "r²SCAN", "starting_structure": "a calculated one, made by putting other elements into a structure from the Materials Project or the Crystallography Open Database and relaxing it with the learned potential PET-OMat"}, "values": {"mean_charges_e": {"Cr": 0.77, "As": -0.97}, "charges_of_unlike_sites_e": {"Cr1": 0.54, "Cr2": 0.83}, "mean_basin_volumes_Å3": {"Cr": 11.5, "As": 23.5}}, "ground_state": {"method": "r²SCAN", "program": "our DFT code", "energy_above_hull_meV_per_atom": 86, "magnetic_order": "antiferromagnetic"}, "run_times": {"this_property": ["Our DFT code, r²SCAN single point with Bader charges (18 atoms, 324 k-points, spin-polarised): 83 s on 16 vCPUs (AMD EPYC)."]}}